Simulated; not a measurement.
{"title": "First ligand exchange, on hydroxylated monoclinic ZrO₂(-111), with 4.5 bridging OH per nm²: WF₆ binds at O–H and loses F as HF", "sort": "first ligand exchange", "process": "Steps of this sort occur in a precursor's half-cycle of atomic layer deposition. These molecules and this surface are one of many combinations that were calculated for comparison, and need not be a working process.", "equation": "O–H* + WF₆ → O–WF₅* + HF", "notation": "A star marks what is bound to the surface.", "surface": "hydroxylated monoclinic ZrO₂(-111), with 4.5 bridging OH per nm²", "molecules": ["WF₆, tungsten hexafluoride", "HF, hydrogen fluoride"], "series": [{"series": "on several surfaces: WF₆ binds at X–H and loses F as HF", "what_changes": "the surface", "here": "hydroxylated monoclinic ZrO₂(-111), with 4.5 bridging OH per nm²"}], "method": {"slab": "The slab was cut from the bulk crystal, with 3 trilayers, of which the lowest is held. Water was split on it, at places that were sought with the learned potential PET-MAD and ranked in r²SCAN+rVV10. Its back has the same ending, which is held too. The cell has r²SCAN+rVV10's own lattice constants. Every OH bridges two Zr, whereas half of those on the like face of HfO₂ are terminal, so the two differ in their sites as well as their cation. For this record DFT relaxed all but the 45 held atoms of the slab's 126 (Zr₃₆H₁₂O₇₈), in a periodic cell of 11.97 by 12.18 Å at 114° (1.33 nm²) that is 25 Å high. Any DFT that went into making the slab beforehand, as for its lattice constants, was done in our DFT code, another plane-wave PAW code.", "dft": "Plane-wave PAW DFT in VASP 6.6.1, with a cutoff of 500 eV, the Γ point alone, Gaussian smearing of 0.01 eV and a dipole correction. Each gas is one molecule in a box, at the same cutoff. The PAW datasets are VASP's F_GW_new, H_GW, O_GW_new, W_sv_GW and Zr_sv_GW, whose projectors are applied in real space on slabs. Structures were converged on r²SCAN+rVV10's own forces, to 0.03 eV/Å unless a doubt says otherwise, by our optimiser, in which a learned potential only chooses the next point. Each energy is then a single point from a fresh start, with its total moment held at a whole number. Where a closed shell on a slab had orbitals that polarise easily, or a narrow gap, a start with opposed moments was tried too, and a triplet if that won, if the gap was narrow or, in r²SCAN+rVV10, if one atom had filled and empty levels close together. A molecule with a small gap was tried at other total moments. Other methods began from r²SCAN+rVV10's moments, and on a slab kept an open shell's total. The lowest state is given, and that search can miss a lower one. The values in HSE06-D3(BJ), rev-vdW-DF2 and RPBE are such single points on r²SCAN+rVV10's structures, and not those methods' own minima or saddles. RPBE has no dispersion term, so can put a state that dispersion binds, as it does a large adsorbed molecule, far too high. Short launches in RPBE start each run, seed its spins, and print the charges of r²SCAN+rVV10's orbitals, which they then hold still. Their energies and forces, of which VASP can warn, aren't used.", "search": "Paths were searched with the potential PET-MAD (PET-MAD-S 1.6, learned from r²SCAN without spin), with D3(BJ) added. From 22 choices of reacting atoms it relaxed 209 poses with the bonds half made, tried to climb from 32 of them to saddles, and drove the bonds from 20 other starts, and found 34 paths, repeats included. The choices were of these sorts: at an OH bonded to two Zr, with that group's own hydrogen; at an O atom bonded to three Zr, with the proton of a neighbour, an OH bonded to two Zr; at an OH bonded to two Zr, with that group's own hydrogen, from a start that also touches an O atom bonded to three Zr. A second learned potential made 191 further searches for saddles and relaxed 200 poses of the adsorbed gas. 7 of the lowest paths were then tried in DFT. The record gives one that runs downhill from the gas if there is one, and otherwise the lowest, preferring those without side reactions. Each saddle has a negative curvature in DFT, and was followed down on both sides. A lower path, or another reaction altogether, may exist. Any barrier between the gas and the path's start wasn't searched for in DFT.", "zero_point_terms": "They are harmonic, from the vibrations of 13 atoms at and around the reacting bonds, with all the others held. Each is for r²SCAN+rVV10's own states, and needn't suit a method whose value is between others. DFT's are from central differences of 0.03 Å, which soften the turning of an X–H, so that a free H₂'s or HF's reads up to about 200i cm⁻¹. "}, "known_errors": ["This sort of step missed our check against measurements. Against 4 measured apparent activation energies, of silanes with silica's OH and of water with Al–CH₃, with zero-point terms added, r²SCAN+rVV10 was off by 0.27 eV on average (31% of their mean size), and too low in 2. On the same structures the error was 0.26 eV (30%) in HSE06-D3(BJ), 0.28 eV (33%) in rev-vdW-DF2, 0.48 eV (56%) in RPBE. Of 5 differences over 0.3 eV between those cases, r²SCAN+rVV10 had the right sign in 3, and was off by 0.45 eV (55%) on average. One reference was measured in supercritical CO₂, and one is our slope through two measured rates. No barrier of a metal precursor, or on a nitride, was checked. As a rough test of energies, one molecule's ligand exchanges in r²SCAN+rVV10 released this share of a whole cycle's measured heat, which includes the film's condensation: 72% for Al₂O₃. These checks, and any counts of repeated searches, are from calculations in our DFT code, another code. On our DFT code's structures for 81 cases, VASP's barriers and energies differed from that code's by a mean 0.016 eV in r²SCAN+rVV10 (1.4% of their mean size), by 0.009 eV or less in HSE06-D3(BJ) and RPBE (under 1%), and by 0.031 eV in rev-vdW-DF2 (3%). In the 38 quickest of 64 cases that were repeated whole, r²SCAN+rVV10's values differed by a median 0.013 eV (1%). But three of those searches ended with another path or site, and had values up to fourfold, or 1.5 eV, apart.", "In 97 random steps of this kind, searched with one potential, a second search with twice the tries found a path more than 0.1 eV lower, or one with no barrier, in 16, where barriers averaged 0.9 eV. Three slower ones hadn't ended, and neither search can find a mechanism that wasn't among its routes.", "In our DFT code, a finer k-mesh moved barriers and reaction energies by under 0.01 eV on average (under 1%), and by 0.17 eV at most.", "Energies are electronic ones, extrapolated to no smearing, with no zero-point, thermal or entropy terms and no spin–orbit coupling. They hold for this slab and coverage, and the slab's size wasn't varied for this case."], "doubts": ["Some of these results are doubtful; see the notes after them."], "reacting_bonds": {"site_and_mechanism": "at an OH bonded to two Zr, with that group's own hydrogen, from a start that also touches an O atom bonded to three Zr", "bonds_to_form": ["H125–F129", "W127–O119"], "bonds_to_break": ["O119–H125"], "pairs_that_the_search_drew_together": ["W127–O107"], "bonds_free_to_break_or_stay": ["W127–F129"]}, "outcome": "One saddle was found on the path.", "values": [{"quantity": "barrier, with further reactions", "definition": "The energy of the saddle less that of the path's start. It isn't that of the equation as written, since other bonds have changed too (in the path's start, Zr97–F130 formed, and W127–F130 parted).", "eV": {"r²SCAN+rVV10": 0.87, "HSE06-D3(BJ)": 0.86, "rev-vdW-DF2": 0.79, "RPBE": 0.78}, "agreement": "The slab's 3 methods with dispersion span 0.08 eV, or 9% of r²SCAN+rVV10's value.", "zero_point_term_to_add_eV": {"r²SCAN+rVV10": -0.11}}, {"quantity": "saddle's energy from the gas", "definition": "The energy of the saddle less that of the reactants apart. It's negative where the saddle lies below the gas's level.", "eV": {"r²SCAN+rVV10": -1.97, "HSE06-D3(BJ)": -2.01, "rev-vdW-DF2": -1.44, "RPBE": 0.22}, "agreement": "The slab's 3 methods with dispersion agree on the sign, and span 0.57 eV, or 29% of r²SCAN+rVV10's value. RPBE, without dispersion, has the opposite sign to r²SCAN+rVV10.", "zero_point_term_to_add_eV": {"r²SCAN+rVV10": -0.05}}, {"quantity": "reverse barrier", "definition": "The energy of the saddle less that of the path's end.", "eV": {"r²SCAN+rVV10": 1.12, "HSE06-D3(BJ)": 1.27, "rev-vdW-DF2": 1.16, "RPBE": 1.31}, "agreement": "The slab's 3 methods with dispersion span 0.15 eV, or 13% of r²SCAN+rVV10's value.", "zero_point_term_to_add_eV": {"r²SCAN+rVV10": -0.05}}, {"quantity": "reaction energy", "definition": "The energy of the products apart less that of the reactants apart. It's negative where the step releases energy. The surface after was relaxed from this path's end, and may not be in its lowest form.", "eV": {"r²SCAN+rVV10": -2.48, "HSE06-D3(BJ)": -2.72, "rev-vdW-DF2": -2.05, "RPBE": -0.86}, "agreement": "The slab's 3 methods with dispersion agree on the sign, and span 0.67 eV, or 27% of r²SCAN+rVV10's value. RPBE, without dispersion, has the same sign as r²SCAN+rVV10.", "zero_point_term_to_add_eV": {"r²SCAN+rVV10": -0.06}}, {"quantity": "reaction energy before anything leaves", "definition": "The energy of the path's end less that of the reactants apart.", "eV": {"r²SCAN+rVV10": -3.09, "HSE06-D3(BJ)": -3.28, "rev-vdW-DF2": -2.6, "RPBE": -1.09}, "agreement": "The slab's 3 methods with dispersion agree on the sign, and span 0.68 eV, or 22% of r²SCAN+rVV10's value. RPBE, without dispersion, has the same sign as r²SCAN+rVV10.", "zero_point_term_to_add_eV": {"r²SCAN+rVV10": 0.01}}, {"quantity": "desorption energy of what leaves", "definition": "The energy of the products apart less that of the path's end. It includes the surface's relaxation afterwards, and no barrier to it was searched for.", "eV": {"r²SCAN+rVV10": 0.61, "HSE06-D3(BJ)": 0.56, "rev-vdW-DF2": 0.55, "RPBE": 0.23}, "agreement": "The slab's 3 methods with dispersion agree on the sign, and span 0.06 eV, or 10% of r²SCAN+rVV10's value. RPBE, without dispersion, has the same sign as r²SCAN+rVV10.", "zero_point_term_to_add_eV": {"r²SCAN+rVV10": -0.07}}], "rate_constants": {"about": "log₁₀ of rates in s⁻¹ over one saddle at one site, by harmonic transition-state theory. Each takes its method's energies, and r²SCAN+rVV10's quantum vibrations of the atoms that the zero-point terms cover, with those under 50 cm⁻¹ raised to that. The spread is that of the methods with dispersion. It isn't the whole error, since tunnelling, other paths, anharmonic motion and the other atoms' entropy are left out. None is given where a barrier is too low for the theory, or from a molecule that the method binds by under 3kT. They haven't been checked against measurements, and aren't rates of growth or etching.", "tables": [{"of": "Backwards from the path's end over the saddle. The molecule can desorb instead, so this doesn't rank gases by how readily they react.", "rates": [{"celsius": 100, "log10_per_second": {"r²SCAN+rVV10": -2.8, "HSE06-D3(BJ)": -4.8, "rev-vdW-DF2": -3.3, "RPBE": -5.4}, "spread_in_decades": 2.0}, {"celsius": 200, "log10_per_second": {"r²SCAN+rVV10": 0.2, "HSE06-D3(BJ)": -1.4, "rev-vdW-DF2": -0.2, "RPBE": -1.8}, "spread_in_decades": 1.6}, {"celsius": 300, "log10_per_second": {"r²SCAN+rVV10": 2.2, "HSE06-D3(BJ)": 0.8, "rev-vdW-DF2": 1.8, "RPBE": 0.5}, "spread_in_decades": 1.4}, {"celsius": 400, "log10_per_second": {"r²SCAN+rVV10": 3.6, "HSE06-D3(BJ)": 2.4, "rev-vdW-DF2": 3.3, "RPBE": null}, "spread_in_decades": 1.2}]}]}, "notes": ["A separate search over sites and conformers found no product of this equation alone that lies more than 0.05 eV below this path's.", "HSE06-D3(BJ)'s exact exchange is on VASP's coarser grid (PRECFOCK = Fast). "], "states": {"about": "All of these are r²SCAN+rVV10's, unless a key names another method. An atom's number is its place in the cell, and a bonded neighbour is any atom within about 1.3 times the sum of the covalent radii, which at a saddle can be a mere contact. Energies count from the surface before the step, with any arriving gas far away. An imaginary wavenumber is from DFT's curvature along a direction that the optimiser's model gave, so its size is roughly a lower limit. Stiff vibrations are the harmonic ones above 1300 cm⁻¹, of the atoms around the reacting bonds alone. A slab's gap and edges are those of the whole thin slab at its k-points, surface states and underside included, so they aren't the material's own. Where a molecule has no bound empty level, its LUMO is a state of its box. The dipole is the whole cell's, and is positive where its positive end is on top. Bader's charges are from VASP's smooth valence density, in basins that critic2 found, and in tests lay up to 0.23 e from those of our DFT code (about 6% of Si's, and 10% of H's). ", "in_order": [{"state": "the surface before the step", "is": "a minimum", "lengths_Å": {"O119–H125": 0.97}, "stiff_vibrations_per_cm": [3744], "bonded_neighbours_Å": {"O107": "Zr100 2.05, Zr103 2.17, Zr97 2.20", "O119": "H125 0.97, Zr97 2.19, Zr103 2.36", "H125": "O119 0.97"}, "bader_charges_e": {"O107": -1.3, "O119": -1.31, "H125": 0.61}, "gap_eV": {"r²SCAN+rVV10": 4.43, "HSE06-D3(BJ)": 5.54}, "band_edges_from_the_vacuum_eV": {"r²SCAN+rVV10": {"highest_filled": -6.52, "lowest_empty": -2.1}, "HSE06-D3(BJ)": {"highest_filled": -7.23, "lowest_empty": -1.69}}, "dipole_e_Å": -0.01}, {"state": "the arriving gas", "is": "a molecule of WF₆", "lengths_Å": {"W127–F129": 1.84}, "bonded_neighbours_Å": {"W127": "F128 1.84, F129 1.84, F132 1.84, F131 1.84, F130 1.84, F133 1.84", "F129": "W127 1.84"}, "bader_charges_e": {"W127": 3.44, "F129": -0.57}, "homo_lumo_gap_eV": {"r²SCAN+rVV10": 5.91, "HSE06-D3(BJ)": 7.31}}, {"state": "the path's start", "is": "a minimum", "energy_eV": -2.84, "lengths_Å": {"H125–F129": 2.22, "W127–O119": 2.06, "O119–H125": 0.97, "W127–O107": 1.94, "W127–F129": 1.87}, "stiff_vibrations_per_cm": [3743], "bonded_neighbours_Å": {"O107": "W127 1.94, Zr103 2.32, Zr100 2.35, Zr97 2.42", "O119": "H125 0.97, W127 2.06, Zr103 2.20", "H125": "O119 0.97", "W127": "F133 1.87, F129 1.87, F132 1.87, F131 1.96, F128 2.09, F130 2.27, O107 1.94, O119 2.06", "F129": "W127 1.87"}, "bader_charges_e": {"O107": -1.22, "O119": -1.22, "H125": 0.66, "W127": 3.33, "F129": -0.59, "sum over the atoms from the gas": -0.58}, "gap_eV": {"r²SCAN+rVV10": 2.58, "HSE06-D3(BJ)": 3.61}, "dipole_e_Å": -0.65, "other_bonds_since_the_reactants": "Zr97–F130, Zr97–F131 and Zr100–F128 formed, and Zr97–O119 and W127–F130 parted"}, {"state": "the saddle", "is": "a saddle", "energy_eV": -1.97, "lengths_Å": {"H125–F129": 1.11, "W127–O119": 1.91, "O119–H125": 1.25, "W127–O107": 1.94, "W127–F129": 2.24}, "angles_deg": {"O119–H125–F129": 137, "W127–F129–H125": 74, "H125–O119–W127": 86, "F129–W127–O119": 63}, "imaginary_wavenumber_per_cm": 584, "stiff_vibrations_per_cm": [1848], "bonded_neighbours_Å": {"O107": "W127 1.94, Zr103 2.30, Zr100 2.33, Zr97 2.38", "O119": "H125 1.25, W127 1.91, Zr103 2.13", "H125": "F129 1.11, O119 1.25", "W127": "F132 1.85, F133 1.86, F128 1.99, F130 2.05, F131 2.10, F129 2.24, O119 1.91, O107 1.94", "F129": "H125 1.11, W127 2.24"}, "bader_charges_e": {"O107": -1.22, "O119": -1.13, "H125": 0.7, "W127": 3.29, "F129": -0.7}, "gap_eV": {"r²SCAN+rVV10": 2.63, "HSE06-D3(BJ)": 3.65}, "dipole_e_Å": -0.68, "other_bonds_since_the_reactants": "Zr97–F130, Zr97–F131 and Zr100–F128 formed, and Zr97–O119 parted"}, {"state": "the path's end", "is": "a minimum", "energy_eV": -3.09, "lengths_Å": {"H125–F129": 0.98, "W127–O119": 1.75, "O119–H125": 3.06, "W127–O107": 2.02, "W127–F129": 4.98}, "stiff_vibrations_per_cm": [2921], "bonded_neighbours_Å": {"O107": "W127 2.02, Zr103 2.28, Zr100 2.29, Zr97 2.30", "O119": "W127 1.75, Zr103 2.24", "H125": "F129 0.98", "W127": "O119 1.75, O107 2.02, F132 1.85, F133 1.86, F131 2.00, F128 2.01, F130 2.15", "F129": "H125 0.98"}, "bader_charges_e": {"O107": -1.27, "O119": -0.96, "H125": 0.74, "W127": 3.23, "F129": -0.8}, "gap_eV": {"r²SCAN+rVV10": 3.4, "HSE06-D3(BJ)": 4.46}, "dipole_e_Å": -0.78, "other_bonds_since_the_reactants": "Zr97–F130, Zr97–F131 and Zr100–F128 formed, and Zr97–O119 parted"}, {"state": "the surface after the step", "is": "a minimum", "lengths_Å": {"W127–O119": 1.75, "W127–O107": 2.01}, "bonded_neighbours_Å": {"O107": "W127 2.01, Zr103 2.28, Zr100 2.30, Zr97 2.30", "O119": "W127 1.75, Zr103 2.25", "W127": "O119 1.75, O107 2.01, F132 1.85, F133 1.86, F131 2.01, F128 2.01, F130 2.15"}, "bader_charges_e": {"O107": -1.27, "O119": -0.95, "W127": 3.23}, "gap_eV": {"r²SCAN+rVV10": 3.37, "HSE06-D3(BJ)": 4.42}, "band_edges_from_the_vacuum_eV": {"r²SCAN+rVV10": {"highest_filled": -7.3, "lowest_empty": -3.93}, "HSE06-D3(BJ)": {"highest_filled": -8.03, "lowest_empty": -3.61}}, "dipole_e_Å": -0.56, "other_bonds_since_the_reactants": "Zr97–F130, Zr97–F131 and Zr100–F128 formed, and Zr97–O119 parted"}, {"state": "the leaving gas", "is": "a molecule of HF", "lengths_Å": {"H125–F129": 0.92}, "stiff_vibrations_per_cm": [4050], "bonded_neighbours_Å": {"H125": "F129 0.92", "F129": "H125 0.92"}, "bader_charges_e": {"H125": 0.75, "F129": -0.75}, "homo_lumo_gap_eV": {"r²SCAN+rVV10": 9.72, "HSE06-D3(BJ)": 10.72}}]}, "structures": {"about": "Positions in Å of the reacting groups and the atoms that hold them, with the vacuum along +z. The slab is periodic in its plane, so two bonded atoms may be printed a cell apart. The minima and saddles are r²SCAN+rVV10's.", "the path's start": "Zr97 7.62 2.07 14.34; Zr100 10.26 -0.50 14.50; Zr103 10.79 3.72 14.76; O107 9.82 1.68 15.28; O119 10.32 3.53 16.90; H125 9.69 4.21 17.17; W127 9.47 1.67 17.18; F128 10.20 -0.20 16.64; F129 8.62 2.76 18.45; F130 8.00 3.08 16.18; F131 7.85 0.78 16.54; F132 9.12 0.50 18.59; F133 11.21 1.56 17.86", "the saddle": "Zr97 7.61 2.03 14.36; Zr100 10.24 -0.49 14.48; Zr103 10.79 3.73 14.77; O107 9.82 1.69 15.19; O119 10.32 3.43 16.82; H125 9.73 3.79 17.86; W127 9.46 1.75 17.10; F128 10.20 -0.06 16.75; F129 9.05 3.34 18.61; F130 7.93 2.92 16.41; F131 7.92 0.65 16.17; F132 8.40 1.02 18.43; F133 10.88 1.54 18.28", "the path's end": "Zr97 7.63 2.06 14.31; Zr100 10.25 -0.46 14.48; Zr103 10.78 3.69 14.77; O107 9.76 1.69 15.11; O119 10.36 3.29 16.94; H125 9.26 6.12 16.53; W127 9.48 1.79 17.10; F128 10.41 0.05 16.70; F129 8.95 6.74 17.22; F130 8.01 3.05 16.17; F131 7.97 0.64 16.45; F132 8.21 2.15 18.40; F133 10.48 1.35 18.60"}, "notes_on_the_results": {"doubts": ["By the path's start, Zr97–F130 formed, and W127–F130 parted too. The equation doesn't show that, and the energies include it."]}, "run_times": ["search for the step's paths with the learned potential PET-MAD and D3(BJ) (133 atoms): 6,455 s on 16 vCPUs (AMD EPYC).", "first guesses at the step's saddles with the learned potential PET-MAD and D3(BJ) (133 atoms): 540 s on 16 vCPUs (AMD EPYC).", "searches for saddles and their ends with a learned potential, and not DFT, 3 runs (133 atoms): 42 to 532 s each on one shared H100.", "turning groups about their bonds, with no energies: 3 s on 4 vCPUs (AMD EPYC).", "relaxations with a learned potential, and not DFT, 2 runs (131 to 133 atoms): 34 to 58 s each on one shared H100.", "checks of the proposed structures with the learned potential PET-MAD and D3(BJ), 2 runs (133 atoms): 43 to 624 s each on 8 vCPUs (AMD EPYC).", "r²SCAN+rVV10 relaxation in VASP, with the learned potential PET-MAD choosing the steps, 7 runs (126 to 133 atoms): 619 to 1,195 s each on 32 vCPUs (AMD EPYC, Intel Xeon).", "r²SCAN+rVV10 single point in VASP, after a rough start in RPBE, 10 runs (126 to 133 atoms): 367 to 727 s each on 32 vCPUs (AMD EPYC, Intel Xeon).", "r²SCAN+rVV10 relaxation of a molecule in VASP, with the learned potential PET-MAD choosing the steps, 2 runs (2 to 7 atoms): 53 to 1,359 s each on 8 vCPUs (AMD EPYC).", "r²SCAN+rVV10 single point of a molecule in VASP, after a rough start in RPBE, 2 runs (2 to 7 atoms): 101 to 162 s each on 8 vCPUs (AMD EPYC).", "r²SCAN+rVV10 search for saddles and their ends in VASP, with the learned potential PET-MAD choosing the steps (133 atoms): 10,275 s on 32 vCPUs (Intel Xeon).", "search for the lowest product with the learned potential PET-MAD and D3(BJ) (133 atoms): 769 s on 16 vCPUs (AMD EPYC).", "rev-vdW-DF2 single point of a molecule in VASP, after a rough start in RPBE, 2 runs (2 to 7 atoms): 42 to 128 s each on 8 vCPUs (AMD EPYC).", "RPBE single point of a molecule in VASP, after a rough start in RPBE, 2 runs (2 to 7 atoms): 16 to 72 s each on 8 vCPUs (AMD EPYC).", "HSE06-D3(BJ) single point of a molecule in VASP, after a rough start in RPBE, 2 runs (2 to 7 atoms): 25 to 55 s each on 8 vCPUs (AMD EPYC).", "rev-vdW-DF2 single point in VASP, after a rough start in RPBE, 5 runs (126 to 133 atoms): 374 to 555 s each on 16 vCPUs (AMD EPYC).", "RPBE single point in VASP, after a rough start in RPBE, 5 runs (126 to 133 atoms): 375 to 578 s each on 16 vCPUs (AMD EPYC).", "HSE06-D3(BJ) single point in VASP, after a rough start in RPBE, 5 runs (126 to 133 atoms): 1,178 to 1,641 s each on 32 vCPUs (AMD EPYC).", "r²SCAN+rVV10 force constants by finite differences in VASP, 5 runs (126 to 133 atoms): 6,458 to 11,419 s each on 32 vCPUs (AMD EPYC, Intel Xeon).", "r²SCAN+rVV10 force constants by finite differences in VASP, 2 runs (2 to 7 atoms): 274 to 1,571 s each on 8 vCPUs (AMD EPYC)."]}